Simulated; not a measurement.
{"formula": "NiSCl", "space_group": "Pmmn", "property": "band gap", "method": {"name": "HSE06, without phonons or spin–orbit coupling", "program": "dft", "known_error": "In our tests on 44 magnetic insulators of 3d metals, HSE06 missed the measured gap, mostly an edge of absorption, by 0.7 eV on average, and was usually too wide."}, "notes": ["Whether the gap is direct is judged in the zone of the magnetic cell, which is twice as large as the crystal's primitive cell and folds its bands.", "HSE06 can hold up moments and open a false gap in a compound that is really a metal, as many with one d electron or a mixed valence are.", "The remaining notes are on the crystal's structure and ground state.", "Without a U, r²SCAN+rVV10 can turn an insulating oxide or halide with moments into a metal.", "r²SCAN+rVV10 can give a metal moments that are too large, or that the real one lacks, and can choose the wrong order."], "values": {"band_gap_eV": 0.22, "gap_type": "indirect", "least_direct_gap_eV": 0.37, "sizes_of_the_largest_moments_within_atomic_spheres_μB": {"Ni": 0.83}}, "structure": {"origin_choice": 2, "cell": {"a": 3.229, "b": 4.827, "c": 6.89}, "sites": [["Ni", "2a", 0.25, 0.25, 0.1259], ["S", "2b", 0.25, 0.75, 0.0936], ["Cl", "2b", 0.25, 0.75, 0.646]], "relaxed_in": "r²SCAN+rVV10", "starting_structure": "a calculated one, made by putting other elements into a structure from the Materials Project or the Crystallography Open Database and relaxing it with the learned potential PET-OMat"}, "ground_state": {"method": "r²SCAN+rVV10", "program": "dft", "energy_above_hull_meV_per_atom": 154, "band_gap_eV": 0.0, "magnetic_order": "antiferromagnetic"}, "run_times": {"this_property": ["HSE06 single point with band energies, 5 runs (12 atoms, 75 k-points, spin-polarised): from 39 s (bands at 9 k-points) to 2.0 min (bands at 15 k-points) on 16 vCPUs, summing to 6.0 min.", "PBEsol+U single point, 6 runs (12 atoms, 20 k-points, spin-polarised): 5 to 28 s each on 4 vCPUs, summing to 69 s.", "PBEsol+U search for the lowest filling of the orbitals (12 atoms, 20 k-points, spin-polarised, light settings): 59 s on 4 vCPUs (Intel Xeon 6975P-C).", "Together these used 1.7 vCPU-hours."]}}